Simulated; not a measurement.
{"material": "amorphous Si₅₇H₄₃ at 2.102 g/cm³", "family": "covalent amorphous films", "design": {"base": "Si", "second": "H", "second_percent": 43, "third": null, "third_percent": 0, "fourth": null, "fourth_percent": 0, "packing": 101}, "nominal_atomic_percent": {"H": 43.0, "Si": 57.0}, "method": "One cell of this glass, which learned potentials quenched from the melt and DFT then relaxed. One cell's values scatter about the glass's. Springs hindered gas molecules from forming while it was hot, and where there is Si they also hinder any O from bonding to C or H. The density is an input. So fast a quench leaves far more dangling bonds than a real film has, and the composition may really crystallise or unmix. VASP then calculated the cells in r²SCAN+rVV10 at one k-point, without spin. A cell counts as relaxed if no force is over 0.15 eV/Å. A learned potential proposes how the ions follow a strain or a field, and directions in which it slides are pinned. That can leave one cell's modulus a fifth too high. The moduli are Voigt's averages, an upper bound. Neighbours are counted within 0.4 Å of the sum of their covalent radii but not across four-membered rings, and their means are over the atoms other than hydrogen. The mean bond length averages each kind of bond's median, and leaves out bonds to hydrogen. The formation energy is from the elements' crystals and molecules, whose runs had their own cutoff and k-meshes, with no correction. The electrons' responses are plain r²SCAN's. The spectrum is of independent electrons on a finer mesh, with the empty bands raised by HSE06's shift. The index is at 633 nm, from ε∞ in a finite field, with that spectrum's dispersion. A defect's absorption can pull a cell's index below √ε∞.", "check_against_measurements": {"summary": "Against measurements on deposited films, at their measured densities, this method's mean error, and its root-mean-square error in a change, were: Young's modulus 15% high and 31% (9 cases, and 4 with no value); index 31% high and 76% (10 cases, and 7 with no value); dielectric constant κ 4% low and 23% (13 cases, and 1 with no value). Over amorphous materials of all sorts, they were 1% high and 2% for 50 bond lengths, and 1% high and 13% for 53 coordination numbers. The index did no better than predicting no change. No formation energy or thermal conductivity was compared.", "properties": {"Young's modulus": {"bar": "missed, with an error in a change of 31%, against a bar of 22% and 143% for predicting no change", "least_change_taken_as_resolved": "37%"}, "dielectric constant κ": {"bar": "missed, with an error in a change of 23%, against a bar of 15% and 40% for predicting no change", "least_change_taken_as_resolved": "27%"}, "mean bond length": {"bar": "missed, with an error in a change of 2.7% among films, against a bar of 2% and 22% for predicting no change", "least_change_taken_as_resolved": "4%"}, "mean coordination number": {"bar": "missed, with an error in a change of 13% (15% among films), against a bar of 10% and 69% for predicting no change", "least_change_taken_as_resolved": "17%"}}, "failed": {"refractive index": "an error in a change of 76%, against a bar of 3.5% and 18% for predicting no change"}}, "atoms_in_the_cell": {"H": 62, "Si": 82}, "density_g_per_cm3": 2.102, "youngs_modulus_gpa": 84.924, "mean_coordination": 4.049, "mean_bond_length_angstrom": 2.318, "formation_energy_ev_per_atom": 0.218, "pressure_gpa": 5.785, "bulk_modulus_gpa": 62.731, "shear_modulus_gpa": 33.32, "hse06_gap_between_levels_at_gamma_ev": 0.308, "failures": ["It gave no response to a field. Its gap in r²SCAN is under 0.25 eV, which is too narrow for a finite field."], "structure_from_the_learned_potential": {"cubic_cell_side_angstrom": 12.317, "positions_angstrom": {"H": [[0.072, 3.402, 6.529], [3.736, 5.18, 2.563], [11.341, 10.877, 7.749], [3.584, 2.74, 12.011], [5.657, 5.33, 1.98], [4.854, 3.647, 10.58], [9.598, 9.605, 1.08], [6.02, 1.377, 9.28], [2.721, 4.119, 4.313], [9.18, 8.01, 5.029], [6.732, 4.632, 10.227], [7.449, 4.986, 7.759], [7.632, 11.623, 9.455], [2.536, 6.971, 9.368], [4.667, 3.876, 3.261], [12.138, 11.783, 6.236], [7.032, 9.428, 1.27], [10.59, 8.42, 8.909], [10.261, 10.461, 4.384], [9.571, 12.058, 10.546], [10.823, 8.683, 6.299], [5.18, 5.625, 11.978], [0.552, 8.978, 2.919], [8.368, 6.052, 11.261], [7.353, 3.074, 8.909], [7.803, 1.355, 10.351], [4.052, 10.891, 2.282], [5.605, 1.53, 1.166], [7.797, 3.281, 11.176], [4.622, 11.671, 9.443], [4.749, 3.56, 0.745], [9.081, 9.898, 5.97], [1.92, 8.082, 7.778], [11.988, 7.781, 11.126], [5.819, 0.428, 11.332], [8.642, 10.54, 11.085], [5.872, 7.497, 0.771], [5.031, 6.881, 2.848], [5.051, 5.338, 8.876], [10.987, 9.757, 11.356], [0.155, 7.196, 8.848], [0.517, 9.973, 0.725], [6.252, 6.929, 10.65], [10.936, 10.121, 2.142], [3.84, 1.406, 10.215], [9.67, 4.324, 9.753], [10.858, 2.788, 10.42], [2.325, 9.195, 1.93], [2.852, 7.974, 5.98], [6.914, 7.145, 7.275], [10.286, 6.527, 10.123], [4.581, 7.098, 6.915], [4.046, 6.095, 4.862], [7.145, 6.42, 1.62], [1.39, 8.581, 10.831], [0.409, 9.847, 6.702], [4.94, 7.378, 8.894], [10.834, 8.19, 3.202], [12.188, 7.971, 1.176], [1.786, 7.984, 0.28], [6.455, 5.338, 3.476], [2.227, 12.116, 9.311]], "Si": [[11.739, 0.657, 5.455], [10.394, 2.561, 2.777], [8.542, 11.901, 8.314], [7.306, 5.975, 10.226], [5.319, 11.443, 11.841], [4.894, 8.84, 8.724], [10.64, 2.13, 11.727], [6.42, 11.186, 3.708], [7.218, 5.462, 4.741], [5.11, 3.022, 4.382], [11.32, 7.31, 6.049], [6.076, 9.704, 6.946], [10.134, 11.93, 4.169], [4.46, 11.83, 4.731], [8.879, 3.778, 4.227], [1.956, 5.071, 6.969], [10.402, 0.31, 2.008], [7.042, 1.816, 1.47], [3.426, 1.548, 4.911], [8.344, 9.912, 7.251], [2.418, 5.924, 10.411], [4.098, 4.516, 9.658], [11.781, 10.883, 10.807], [1.144, 3.982, 1.288], [1.198, 1.364, 4.162], [11.895, 0.277, 0.14], [5.696, 4.685, 0.674], [6.215, 9.104, 4.702], [2.536, 10.591, 4.56], [7.342, 0.874, 6.836], [7.968, 0.302, 4.68], [1.327, 6.687, 3.544], [0.35, 4.772, 10.31], [11.372, 6.918, 3.74], [11.798, 5.088, 0.105], [11.35, 2.403, 6.897], [5.875, 9.51, 10.72], [4.669, 0.802, 9.133], [5.786, 4.3, 6.179], [0.768, 6.979, 7.516], [0.09, 10.141, 2.139], [1.632, 9.964, 10.379], [0.247, 3.233, 3.29], [1.662, 10.658, 6.691], [9.286, 8.305, 0.441], [6.648, 10.864, 1.409], [8.365, 7.052, 2.136], [1.415, 4.704, 4.735], [2.549, 5.692, 1.864], [1.165, 2.65, 10.053], [3.051, 10.966, 11.968], [12.095, 1.314, 8.766], [7.73, 3.669, 0.282], [7.929, 7.639, 4.336], [9.472, 3.639, 6.457], [2.157, 2.415, 12.191], [2.679, 9.45, 8.355], [9.984, 3.876, 0.883], [3.437, 1.507, 7.238], [4.602, 8.186, 3.387], [11.393, 7.359, 0.09], [1.456, 11.83, 2.882], [8.35, 0.005, 0.98], [7.397, 3.174, 7.431], [7.189, 2.236, 3.699], [2.876, 7.023, 0.04], [5.378, 11.933, 6.836], [4.836, 8.252, 0.046], [1.859, 0.299, 0.707], [9.107, 8.501, 8.856], [7.994, 6.525, 8.093], [3.72, 9.598, 1.619], [8.837, 0.81, 11.25], [2.636, 3.344, 8.368], [10.672, 5.343, 9.308], [8.189, 9.15, 10.871], [10.802, 11.698, 8.871], [9.853, 5.404, 2.787], [9.985, 5.769, 7.147], [1.67, 0.228, 7.98], [2.656, 8.28, 4.538], [4.088, 5.841, 6.329]]}}, "structure_relaxed_by_dft": {"cubic_cell_side_angstrom": 12.317, "positions_angstrom": {"H": [[12.188, 3.486, 6.419], [3.666, 5.247, 2.399], [11.219, 11.001, 7.642], [3.453, 2.882, 11.974], [5.655, 5.314, 2.007], [4.734, 3.721, 10.632], [9.676, 9.645, 1.09], [5.927, 1.836, 9.466], [2.734, 4.087, 4.197], [9.181, 8.089, 4.907], [6.728, 4.568, 10.229], [6.788, 5.398, 7.529], [7.608, 11.501, 9.616], [2.442, 6.987, 9.203], [4.661, 3.822, 3.203], [12.126, 11.771, 6.197], [7.086, 9.38, 1.348], [10.706, 8.383, 8.938], [10.228, 10.467, 4.427], [9.756, 12.011, 10.682], [10.627, 8.473, 6.349], [5.12, 5.58, 12.003], [0.61, 8.995, 2.962], [8.291, 6.052, 11.285], [7.314, 3.207, 8.823], [8.105, 1.379, 10.187], [4.073, 10.812, 2.399], [5.568, 1.401, 1.283], [7.659, 3.087, 11.237], [4.918, 12.005, 9.528], [4.684, 3.517, 0.798], [9.248, 9.992, 6.037], [1.699, 8.104, 7.384], [12.179, 7.776, 11.172], [6.005, 0.435, 11.396], [8.786, 10.515, 11.112], [5.873, 7.447, 0.809], [5.025, 6.788, 2.765], [5.015, 5.332, 8.847], [11.293, 9.664, 11.154], [0.116, 7.087, 8.792], [0.438, 10.045, 0.79], [6.176, 6.843, 10.622], [10.912, 10.04, 2.35], [3.73, 1.534, 10.366], [9.725, 4.105, 9.897], [11.151, 2.752, 10.674], [2.329, 9.17, 1.907], [2.987, 8.048, 5.904], [7.076, 7.443, 7.158], [10.162, 6.433, 10.169], [4.44, 7.109, 7.002], [4.099, 6.126, 4.852], [7.229, 6.363, 1.452], [1.849, 8.696, 10.401], [0.381, 9.82, 6.889], [4.778, 7.274, 9.046], [10.844, 8.236, 3.291], [12.304, 7.899, 1.268], [1.821, 8.191, 0.106], [6.547, 5.286, 3.386], [2.106, 0.042, 9.329]], "Si": [[11.718, 0.657, 5.432], [10.399, 2.466, 2.71], [8.463, 11.806, 8.433], [7.269, 5.93, 10.209], [5.472, 11.431, 11.83], [5.017, 8.695, 8.723], [10.757, 2.074, 11.932], [6.351, 11.193, 3.729], [7.318, 5.463, 4.643], [5.116, 3.108, 4.421], [11.17, 7.111, 6.097], [6.246, 9.396, 6.896], [10.044, 11.933, 4.193], [4.413, 11.759, 4.862], [8.902, 3.679, 4.208], [1.929, 5.078, 6.898], [10.431, 0.227, 1.985], [6.994, 1.758, 1.579], [3.507, 1.559, 5.016], [8.464, 9.859, 7.284], [2.352, 6.013, 10.326], [4.028, 4.569, 9.651], [11.992, 10.868, 10.637], [1.068, 3.984, 1.273], [1.248, 1.394, 4.229], [11.963, 0.128, 0.12], [5.635, 4.644, 0.704], [6.238, 9.058, 4.597], [2.465, 10.597, 4.556], [7.043, 0.596, 7.007], [7.857, 0.249, 4.824], [1.3, 6.69, 3.554], [0.302, 4.825, 10.346], [11.346, 6.927, 3.783], [11.699, 5.097, 0.142], [11.23, 2.416, 6.827], [6.006, 9.468, 10.715], [4.646, 1.123, 9.269], [5.907, 4.441, 6.221], [0.731, 6.988, 7.445], [0.05, 10.148, 2.226], [1.948, 10.165, 10.17], [0.235, 3.207, 3.287], [1.612, 10.637, 6.724], [9.413, 8.334, 0.439], [6.711, 10.825, 1.439], [8.408, 7.025, 2.038], [1.442, 4.67, 4.671], [2.437, 5.763, 1.764], [1.069, 2.699, 10.017], [3.174, 11.075, 11.963], [12.02, 1.385, 8.691], [7.642, 3.575, 0.319], [7.957, 7.649, 4.207], [9.257, 3.48, 6.463], [2.058, 2.434, 12.161], [3.307, 10.146, 8.217], [9.883, 3.88, 0.94], [3.407, 1.583, 7.326], [4.625, 8.107, 3.29], [11.513, 7.39, 0.123], [1.406, 11.877, 2.917], [8.357, 0.017, 0.973], [7.196, 2.886, 7.378], [7.151, 2.197, 3.801], [2.832, 7.125, 12.261], [5.118, 11.437, 7.036], [4.885, 8.233, 0.055], [1.894, 0.319, 0.756], [9.219, 8.394, 8.853], [7.879, 6.512, 8.053], [3.683, 9.653, 1.541], [8.967, 0.814, 11.254], [2.552, 3.412, 8.36], [10.568, 5.232, 9.381], [8.33, 9.125, 10.866], [10.77, 11.749, 8.851], [9.824, 5.395, 2.879], [9.816, 5.584, 7.225], [1.601, 0.304, 7.927], [2.682, 8.298, 4.477], [4.089, 5.839, 6.326]]}}, "run_times": ["melt and quenches on learned NEPs in LAMMPS, and an anneal on PET-MAD-S 1.6, 6 runs (144 to 145 atoms): 9,229 to 12,165 s each on 4 vCPUs (AMD EPYC).", "r²SCAN+rVV10 relaxation in VASP, 6 runs (144 to 145 atoms): 394 to 1,805 s each on 16 vCPUs (AMD EPYC).", "r²SCAN response to a field in VASP, 2 runs (144 atoms): 1,354 to 1,661 s each on 16 vCPUs (AMD EPYC).", "r²SCAN+rVV10 force constants in VASP, 2 runs (144 atoms): 1,376 to 1,746 s each on 16 vCPUs (AMD EPYC).", "r²SCAN+rVV10 elastic constants in VASP, 6 runs (144 to 145 atoms): 776 to 1,287 s each on 16 vCPUs (AMD EPYC).", "HSE06 levels in VASP, 4 runs (144 atoms): 73 to 344 s each on 16 vCPUs (AMD EPYC).", "r²SCAN optical spectrum in VASP, 4 runs (144 atoms): 331 to 385 s each on 16 vCPUs (AMD EPYC).", "r²SCAN response to a field in VASP, with no result, 2 runs: 33 to 142 s each on 16 vCPUs (AMD EPYC)."]}